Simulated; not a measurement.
{"material": "amorphous Hf₄₉Si₃₉Zr₁₂ oxide", "family": "amorphous high-κ oxides", "design": {"base": "Hf", "second": "Zr", "second_percent": 12, "third": "Si", "third_percent": 39, "fourth": null, "fourth_percent": 0, "nitrogen": 0}, "nominal_atomic_percent": {"Hf": 16.33, "O": 66.67, "Si": 13.0, "Zr": 4.0}, "method": "One cell of this glass, which learned potentials quenched from the melt and DFT then relaxed. One cell's values scatter about the glass's. Springs kept the hot anions from pairing. So fast a quench leaves more disorder than a real glass has, and the composition may really crystallise or unmix. VASP then calculated the cells in r²SCAN+rVV10 at one k-point, without spin. A cell counts as relaxed if no force is over 0.15 eV/Å. A learned potential proposes how the ions follow a strain or a field, and directions in which it slides are pinned. That can leave one cell's modulus a fifth too high. The moduli are Voigt's averages, an upper bound. Neighbours are counted within 1.32 times the cation's usual distance to its three nearest anions, and their means are over the cations. The mean bond length averages each kind of bond's median. The formation energy is from the elements' crystals and molecules, whose runs had their own cutoff and k-meshes, with no correction. The electrons' responses are plain r²SCAN's. The spectrum is of independent electrons on a finer mesh, with the empty bands raised by HSE06's shift. Tauc's line is fitted where α is 30,000 to 200,000 per cm, and no gap is given where it ends well below the cells' lowest transitions. The index is at 633 nm, from ε∞ in a finite field, with that spectrum's dispersion.", "check_against_measurements": {"summary": "Against measurements on dense films and bulk glasses of oxides and oxynitrides, this method's mean error, and its root-mean-square error in a change, were: density 1% low and 5% (45 cases); Young's modulus 18% low and 21% (29 cases); index 1% high and 3% (34 cases); dielectric constant κ 3% low and 37% (76 cases); Tauc gap 13% low and 23% (31 cases, and 1 with no value). Over amorphous materials of all sorts, they were 1% high and 2% for 50 bond lengths, and 1% high and 13% for 53 coordination numbers. No formation energy or thermal conductivity was compared.", "properties": {"density": {"bar": "met", "least_change_taken_as_resolved": "12%"}, "Young's modulus": {"bar": "missed, with an error in a change of 21% (23% among films), against a bar of 11% and 64% for predicting no change", "least_change_taken_as_resolved": "26%"}, "refractive index": {"bar": "missed, with an error in a change of 4.1% among films, against a bar of 3.5% and 19% for predicting no change", "least_change_taken_as_resolved": "7%"}, "dielectric constant κ": {"bar": "missed, with an error in a change of 37% (45% among films), against a bar of 15% and 90% for predicting no change", "least_change_taken_as_resolved": "57%"}, "Tauc gap": {"bar": "missed, with an error in a change of 23%, against a bar of 9% and 39% for predicting no change", "least_change_taken_as_resolved": "26%"}, "mean bond length": {"bar": "missed, with an error in a change of 2.7% among films, against a bar of 2% and 22% for predicting no change", "least_change_taken_as_resolved": "4%"}, "mean coordination number": {"bar": "missed, with an error in a change of 13% (15% among films), against a bar of 10% and 69% for predicting no change", "least_change_taken_as_resolved": "17%"}}}, "atoms_in_the_cell": {"Hf": 16, "O": 66, "Si": 13, "Zr": 4}, "density_g_per_cm3": 5.773, "youngs_modulus_gpa": 89.684, "mean_coordination": 5.212, "mean_bond_length_angstrom": 1.961, "formation_energy_ev_per_atom": -3.375, "bulk_modulus_gpa": 72.277, "shear_modulus_gpa": 34.675, "failures": [], "structure_from_the_learned_potential": {"cubic_cell_side_angstrom": 11.064, "positions_angstrom": {"Hf": [[5.324, 2.696, 9.14], [1.465, 1.66, 9.69], [7.617, 3.932, 6.61], [8.039, 10.501, 10.245], [3.489, 7.436, 9.894], [4.05, 10.393, 4.416], [2.766, 4.354, 8.215], [4.545, 4.889, 0.898], [11.032, 3.98, 6.773], [2.607, 10.328, 0.77], [9.27, 3.146, 9.487], [2.938, 4.743, 5.037], [10.118, 3.525, 1.404], [10.537, 0.006, 1.609], [10.113, 8.035, 5.495], [7.132, 0.796, 4.921]], "O": [[10.344, 10.053, 6.112], [9.97, 7.091, 7.185], [3.314, 3.082, 6.379], [9.993, 10.418, 3.409], [4.952, 6.99, 8.346], [1.077, 3.09, 8.203], [10.635, 7.455, 9.673], [5.842, 8.116, 6.275], [8.807, 4.104, 0.055], [5.862, 2.571, 7.005], [3.257, 2.865, 9.583], [4.971, 1.199, 5.02], [6.605, 5.669, 7.036], [2.062, 8.706, 10.69], [10.129, 4.925, 8.535], [7.259, 2.802, 4.954], [5.772, 4.002, 10.62], [9.502, 9.899, 0.424], [5.975, 9.918, 4.549], [2.812, 5.961, 0.731], [8.21, 8.464, 5.128], [6.882, 2.728, 1.974], [7.437, 0.457, 3.072], [4.739, 4.468, 8.319], [7.357, 3.758, 8.681], [2.62, 0.391, 8.65], [7.435, 5.45, 4.589], [5.274, 0.7, 9.25], [7.358, 10.522, 6.519], [2.435, 6.046, 9.123], [9.19, 0.999, 5.352], [2.502, 1.362, 0.724], [4.023, 9.355, 8.629], [9.372, 2.69, 7.348], [10.918, 2.631, 10.65], [9.4, 4.603, 5.716], [3.801, 0.297, 2.537], [9.116, 1.506, 1.334], [8.448, 1.191, 9.285], [4.856, 3.797, 4.631], [1.223, 7.392, 2.237], [0.758, 3.409, 4.915], [0.118, 1.996, 2.568], [1.23, 9.951, 2.266], [2.476, 5.347, 3.253], [0.8, 10.937, 10.917], [3.238, 10.299, 6.222], [5.103, 6.526, 10.748], [9.968, 6.569, 4.12], [0.737, 0.778, 4.78], [4.123, 6.098, 5.895], [5.64, 5.503, 2.327], [0.051, 0.643, 8.497], [6.901, 0.441, 0.498], [3.158, 8.872, 3.497], [8.992, 4.278, 3.002], [8.158, 6.531, 9.204], [0.483, 4.879, 1.557], [4.203, 3.082, 1.735], [9.348, 9.794, 8.756], [0.789, 8.525, 4.598], [6.508, 9.454, 9.583], [1.48, 9.174, 7.994], [1.631, 5.147, 6.58], [2.525, 2.291, 3.458], [4.392, 9.91, 0.009]], "Si": [[9.707, 6.545, 8.709], [1.687, 5.881, 1.921], [0.982, 2.15, 3.933], [5.323, 6.689, 6.789], [1.57, 8.615, 3.227], [3.316, 1.817, 2.086], [5.084, 10.21, 9.633], [6.905, 9.153, 5.702], [9.028, 5.309, 4.26], [10.368, 11.055, 4.827], [4.757, 2.616, 5.791], [7.517, 1.291, 1.694], [2.783, 10.117, 7.771]], "Zr": [[0.198, 9.341, 9.528], [6.355, 5.66, 9.287], [6.556, 4.105, 3.335], [9.455, 0.411, 7.555]]}}, "structure_relaxed_by_dft": {"cubic_cell_side_angstrom": 11.012, "positions_angstrom": {"Hf": [[5.317, 2.676, 9.13], [1.476, 1.636, 9.658], [7.578, 3.869, 6.625], [7.987, 10.421, 10.191], [3.438, 7.396, 9.844], [4.068, 10.315, 4.379], [2.752, 4.313, 8.177], [4.514, 4.93, 0.909], [10.973, 3.984, 6.747], [2.629, 10.272, 0.818], [9.243, 3.105, 9.457], [2.902, 4.699, 4.981], [10.053, 3.51, 1.406], [10.503, 0.028, 1.584], [10.134, 7.997, 5.496], [7.103, 0.792, 4.884]], "O": [[10.321, 10.012, 6.086], [9.971, 7.036, 7.172], [3.272, 3.044, 6.358], [9.938, 10.364, 3.38], [4.89, 6.931, 8.292], [1.039, 3.07, 8.188], [10.583, 7.407, 9.68], [5.839, 8.063, 6.249], [8.75, 4.079, 0.055], [5.831, 2.536, 6.986], [3.25, 2.828, 9.551], [4.937, 1.166, 5.003], [6.562, 5.606, 6.987], [2.048, 8.679, 10.665], [10.06, 4.883, 8.516], [7.212, 2.797, 4.936], [5.737, 4.022, 10.592], [9.494, 9.852, 0.384], [5.986, 9.851, 4.518], [2.77, 5.978, 0.697], [8.233, 8.422, 5.124], [6.84, 2.754, 1.955], [7.362, 0.453, 3.03], [4.723, 4.425, 8.28], [7.313, 3.715, 8.672], [2.595, 0.394, 8.548], [7.412, 5.522, 4.509], [5.258, 0.674, 9.15], [7.339, 10.476, 6.501], [2.388, 6.003, 9.07], [9.151, 1.005, 5.306], [2.507, 1.365, 0.736], [3.976, 9.29, 8.585], [9.321, 2.655, 7.319], [10.867, 2.584, 10.633], [9.323, 4.579, 5.708], [3.814, 0.331, 2.551], [9.056, 1.5, 1.325], [8.39, 1.166, 9.246], [4.82, 3.769, 4.616], [1.157, 7.389, 2.21], [0.73, 3.418, 4.876], [0.128, 1.981, 2.537], [1.205, 9.945, 2.287], [2.461, 5.347, 3.202], [0.837, 10.895, 10.889], [3.215, 10.179, 6.156], [5.076, 6.539, 10.706], [10.016, 6.517, 4.134], [0.753, 0.777, 4.755], [4.086, 6.068, 5.832], [5.586, 5.533, 2.359], [0.031, 0.599, 8.505], [6.836, 0.468, 0.453], [3.186, 8.842, 3.337], [8.963, 4.24, 3.015], [8.109, 6.514, 9.159], [0.459, 4.869, 1.529], [4.201, 3.108, 1.728], [9.27, 9.717, 8.695], [0.874, 8.493, 4.614], [6.468, 9.363, 9.516], [1.442, 9.093, 7.964], [1.627, 5.115, 6.547], [2.525, 2.336, 3.452], [4.387, 9.885, 0.007]], "Si": [[9.667, 6.508, 8.695], [1.646, 5.887, 1.888], [0.979, 2.152, 3.91], [5.288, 6.637, 6.74], [1.573, 8.592, 3.199], [3.324, 1.841, 2.085], [5.057, 10.143, 9.563], [6.911, 9.093, 5.683], [9.003, 5.306, 4.251], [10.329, 11.0, 4.791], [4.721, 2.586, 5.774], [7.45, 1.308, 1.663], [2.74, 10.038, 7.709]], "Zr": [[0.174, 9.308, 9.526], [6.31, 5.644, 9.253], [6.526, 4.132, 3.334], [9.395, 0.398, 7.516]]}}, "run_times": ["melt and quench on the learned potential PET-MAD-S 1.6 (with VASP's single points, to correct its pressure), 6 runs (99 to 102 atoms): 5,709 to 7,127 s each on 4 vCPUs (AMD EPYC).", "r²SCAN+rVV10 relaxation in VASP, 6 runs (99 to 102 atoms): 304 to 971 s each on 16 vCPUs (AMD EPYC).", "r²SCAN response to a field in VASP, 4 runs (99 to 102 atoms): 1,502 to 1,985 s each on 16 vCPUs (AMD EPYC).", "r²SCAN response to a field in VASP (again, by damped steps, as the Born charges had missed their sum rule) (99 atoms): 3,483 s on 16 vCPUs (AMD EPYC).", "r²SCAN+rVV10 force constants in VASP, 4 runs (99 to 102 atoms): 409 to 1,217 s each on 16 vCPUs (AMD EPYC).", "r²SCAN+rVV10 elastic constants in VASP, 6 runs (99 to 102 atoms): 888 to 1,549 s each on 16 vCPUs (AMD EPYC, Intel Xeon).", "HSE06 levels in VASP, 4 runs (99 to 102 atoms): 180 to 236 s each on 16 vCPUs (AMD EPYC).", "r²SCAN optical spectrum in VASP, 4 runs (99 to 102 atoms): 550 to 723 s each on 16 vCPUs (AMD EPYC, Intel Xeon)."]}